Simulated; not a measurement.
{"formula": "TiV2Fe3", "space_group": "P4/mmm", "property": "optical response and colour of a metal", "method": {"name": "r²SCAN", "program": "dft", "known_error": "In our tests on 21 metals, its reflectance near 633 nm missed the measured one by 4 percentage points in the median, but by 19 to 28 in copper, TiN and AuAl₂, and in an earlier test by 38 in VN."}, "notes": ["The spectrum is that of independent particles, without local fields or spin–orbit coupling. The free electrons' damping isn't calculated, but taken as 0.1 eV. The transitions between bands are smeared by 0.1 eV, and their lifetimes, which would smooth peaks and dips, are left out.", "A reflectance is a flat surface's at normal incidence, and the colour is that of its mirror reflection in daylight. They and ε are means over polarisations. The film is free-standing and has that mean ε, and the sunlight is AM1.5G. The sphere is far smaller than the wavelength, and a value for a range is a mean over photon energy. The dip is the lowest clear local minimum from 390 to 750 nm, and its place is only rough.", "These are the figures of the magnetic order that is given, and can change much with that order. The plasma energy and colour can be far off if the moments are false.", "The lowest plasmon is taken as the first energy at which ε₁ rises through zero with an ε₂ under 2, or under 5 if that zero is sharp. The strongest peak of energy loss can lie far higher. Over 8 eV ε₁ often grazes zero, so the plasmon can be many eV wide, and another zero could have counted. Its energy hasn't been tested against measurement.", "The remaining notes are on the crystal's structure and ground state.", "r²SCAN puts the magnetic metals Cr, Fe and Co too low in energy beside many of their compounds, so one that has been made can seem unstable, most of all where that element is among its competing phases.", "r²SCAN can give a metal moments that are too large, or that the real one lacks, and can choose the wrong order."], "structure": {"cell": {"a": 2.956, "c": 8.93}, "sites": [["Ti", "1a", 0, 0, 0], ["V", "2g", 0, 0, 0.3347], ["Fe", "1d", 0.5, 0.5, 0.5], ["Fe", "2h", 0.5, 0.5, 0.1765]], "relaxed_in": "r²SCAN", "starting_structure": "a calculated one from the Alexandria database"}, "values": {"unscreened_plasma_energy_of_free_electrons_eV": 4.87, "least_unscreened_plasma_energy_over_polarisations_eV": 4.71, "polarisation_of_plasmon_and_onset": "none, as they are those of the mean ε", "lowest_plasmon_eV": 15.78, "interband_onset_eV": null, "reflectance_percent": {"450 nm": 50, "550 nm": 48, "633 nm": 50, "650 nm": 51}, "permittivity_at_633_nm": {"ε1": 2.9, "ε2": 18}, "dip_in_reflectance": {"wavelength_nm": 510, "reflectance_percent": 47}, "interband_ε2": {"0.5 eV": 57, "0.75 eV": 33, "1 eV": 28, "1.25 eV": 26, "1.5 eV": 24, "2 eV": 18, "3 eV": 22, "5 eV": 9.1}, "colour_CIELAB": {"L*": 75, "a*": 2, "b*": -2, "C*": 3}, "sunlight_absorbed_by_an_opaque_piece_percent": 42, "daylight_through_a_10_nm_film_percent": 25, "width_of_hyperbolic_range_eV": 0.0, "absorption_of_a_small_sphere_in_water_um2_per_um3": {"400 to 700 nm": 11, "700 to 1350 nm": 5.7}, "mean_interband_ε2_from_800_to_2500_nm": 31}, "ground_state": {"method": "r²SCAN", "program": "dft", "energy_above_hull_meV_per_atom": 38, "magnetic_order": "ferrimagnetic"}, "notes_on_the_results": {"notes": ["The free electrons' plasma energy is 4.87 eV (4.9 across c and 4.7 along c). The mean ε₁ first rises through zero at 1.71 eV, but with an ε₂ of 20 that is too damped to count as a plasmon. The lowest zero that is sharp, or has little loss, is the plasmon at 15.78 eV.", "Up to 8 eV, the mean ε₂ of the transitions between bands has local peaks of 24 at 3.4 eV and 5.0 at 7.2 eV. It is already over 1 at 0.3 eV, the lowest energy that is looked at, so no onset is given. A clear window, in which it stays under 1 just above the plasmon, is looked for only where the plasmon lies under 5 eV.", "The absorption of a small sphere of it in water has no strong, clear peak between 0.5 and 5 eV, but rises to 51 μm² per μm³ by 5 eV. The sphere's plasmon needs ε₁ near −3.5 and a small ε₂."]}, "run_times": {"this_property": ["r²SCAN single point with independent-particle optics (6 atoms, 1,152 k-points, 104 bands, k·p interpolation between the k-points, spin-polarised): 2.6 min on 4 vCPUs (AMD EPYC)."]}}